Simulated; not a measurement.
{"property": "adsorption energy", "adsorbate": "SiMe4", "adsorbate_name": "tetramethylsilane", "adsorbate_formula": "C4H12Si", "surface": "α-quartz SiO₂(0001) with 9.7 geminal silanols per nm²", "series": ["Adsorption of trimethylsilyl compounds, Me3SiX, on α-quartz SiO₂(0001) with 9.7 geminal silanols per nm², changing the group X", "Adsorption of the methylchlorosilanes on α-quartz SiO₂(0001) with 9.7 geminal silanols per nm², changing the number of Cl", "Adsorption of the methylsilanes on α-quartz SiO₂(0001) with 9.7 geminal silanols per nm², changing the number of methyl groups", "Adsorption of the compounds SiX4 on α-quartz SiO₂(0001) with 9.7 geminal silanols per nm², changing the ligands", "Adsorption of SiMe4 on hydroxylated SiO₂, changing its form and face"], "definition": "The energy of the slab with one adsorbate, less those of the relaxed clean slab and the free adsorbate, so that a negative one means binding. It has no zero-point, thermal or spin–orbit term.", "method": "Plane-wave PAW DFT, with a dipole correction and Gaussian smearing of 0.01 eV, extrapolated to none. r²SCAN+rVV10 relaxed the slabs at a cutoff of 570 eV with the Γ point. rev-vdW-DF2, RPBE-D3, HSE06-D3 and ωB97M-V are self-consistent single points on those structures, at 510 eV (570 for ωB97M-V). D3 is the dftd3 library's, with zero damping for RPBE and Becke–Johnson damping for HSE06. The free adsorbate is in a box, at Γ, relaxed from a conformer that the learned potential OrbMol chose. The DFT code's cutoffs are the middle of a smooth edge, and its single points have its search for lower electronic states. The slab's runs have no spin, and that with the adsorbate was tested for a magnetic state.", "slab": "The slab was cut from the bulk crystal, with five planes of Si. Its lowest layers are held at the bulk's places, and their cut bonds are capped with OH. Its top was annealed with the learned potential PET-MAD-S 1.6, and r²SCAN+rVV10 then chose among several forms. Its cell has 35 Si, 84 O and 28 H, and one adsorbate on one side, which is 0.70 per nm².", "search": "The learned potential PET-MAD with D3 and another learned potential proposed poses from 240 starts and 48 further moves. DFT took a few steps in 10 trials, and went on to relax 4. The search was for the whole molecule, and didn't look for its reactions, whose products may lie much lower. Starts were put in contact, so a barrier may lie between the gas and a structure here.", "known_errors": "Against 14 measured energies of small molecules on hydroxylated silica, r²SCAN+rVV10 failed our check. It missed them by 0.51 eV on average (95% of their mean), mostly binding too strongly, and changes between like cases by 0.30 eV (326%). The other methods' errors in the energies were 83% in rev-vdW-DF2, 78% in RPBE-D3, 101% in HSE06-D3 and 93% in ωB97M-V. All but one of those cases set a powder against the best site of a small patch of glass, which has deep hollows and strained Si. They leave out additions across a Si–O bond, by a rule made after the first results. On quartz, the one crystal, r²SCAN+rVV10's error was 5%. None of those adsorbates had Si. In 76 adsorptions of molecules on silicon and, less often, its oxide and nitride, mostly weak ones, the mean differences from our values corrected to CCSD(T) were 8% (0.05 eV) for r²SCAN+rVV10, 10% for rev-vdW-DF2, 12% for ωB97M-V, 15% for RPBE-D3 and 17% for HSE06-D3. In 70 random cases, two searches that were at least as thorough as this one differed by over 0.05 eV in five (by up to 1.2 eV, or about 50%), and in a sixth only one of them found a minimum with the molecule whole. So a lower structure is missed in a few per cent or more. In 25 cases, 1.3 to 2 times the area moved the energy by 0.02 eV on average (1%), and 0.19 at most. In 27 cases on nine crystalline faces, a slab half as thick again moved it by 0.01 eV on average (1%) and 0.08 at most, but on rutile TiO₂(110) the thickness moved it by up to 0.3 eV (12%).", "adsorption_energy_eV": {"r²SCAN+rVV10": -0.35, "rev-vdW-DF2": -0.28, "RPBE-D3": -0.32, "HSE06-D3": -0.35, "ωB97M-V": -0.37}, "agreement": "The 5 functionals agree on the sign. They span 0.09 eV, or 26% of r²SCAN+rVV10's value.", "in_r²SCAN+rVV10": {"geometry": {"about": "A bond here is a distance within 0.4 Å of the sum of two covalent radii, or 0.3 Å with H.", "binding": "No atom of it is within bonding distance of the surface, and it has no ordinary hydrogen bond.", "pair_that_comes_nearest_to_a_bond_ang": {"adsorbate H to surface Si": 3.1}, "height_of_its_lowest_C_over_the_outermost_O_ang": 2.22, "largest_move_in_the_slab_but_for_H_ang": {"O": 0.05}, "shortest_distance_to_its_periodic_images_ang": 8.36}, "parts_of_the_energy_eV": {"straining_the_slab": 0.01, "straining_the_adsorbate": 0.01, "joining_the_two_in_those_shapes": -0.37}, "rVV10's_term_within_the_whole_eV": -0.26, "bader_charges_e": {"net_on_the_adsorbate's_atoms": 0.01}, "dipole_of_the_free_adsorbate_debye": 0.0, "shift_of_the_vacuum_level_on_adsorption_eV": -0.08, "structure": {"about": "In Å, from the slab's nearest atom, with z along the outward normal.", "cell_ang": [[12.878, 0.0, 0.0], [-6.439, 11.153, 0.0], [0.0, 0.0, 30.0]], "adsorbate": ["Si -1.20 -1.13 3.21", "C -0.72 -1.55 4.97", "H -0.96 -2.59 5.21", "H -1.26 -0.92 5.68", "H 0.34 -1.40 5.14", "C -3.04 -1.39 2.98", "H -3.60 -0.84 3.75", "H -3.38 -1.03 2.01", "H -3.31 -2.44 3.07", "C -0.79 0.67 2.86", "H -1.23 1.31 3.62", "H -1.18 0.99 1.90", "H 0.29 0.84 2.86", "C -0.23 -2.26 2.06", "H -0.46 -3.31 2.26", "H 0.85 -2.12 2.21", "H -0.45 -2.06 1.01"], "nearest_atoms_of_the_slab": ["H 0.00 0.00 0.00", "H -2.46 -1.27 -0.19", "O -2.04 -0.40 -0.37", "O -0.60 -3.01 -1.53", "O -2.79 -3.02 -0.06", "H 2.17 -2.83 -0.12", "O 0.95 0.21 -0.04", "H 0.89 -4.78 -0.02", "H -3.74 -3.22 -0.07", "O 2.59 -1.97 -0.32", "Si -1.85 -3.92 -1.05", "O -3.68 1.75 -0.03", "O -1.11 -5.17 -0.33", "H 1.27 1.94 -0.13", "Si -2.77 0.86 -1.05", "Si 1.85 -0.72 -1.04", "O 1.84 -4.60 -0.02", "O -1.52 1.77 -1.53", "H -4.64 1.56 -0.03", "O 0.92 -1.08 -2.32", "H -1.52 -6.04 -0.15", "Si -0.14 -2.18 -2.84"]}}, "orbital_levels_from_the_vacuum_eV": {"about": "A thin slab's edges differ from a thick crystal's, and may be those of either face. An empty level within 1.2 eV of the vacuum is left out.", "r²SCAN+rVV10": {"clean_slab_over_the_whole_zone": {"highest_filled": -8.37, "lowest_empty": -1.91}, "free_adsorbate": {"highest_filled": -7.26}, "with_the_adsorbate_on_the_mesh": {"highest_filled": -7.31, "lowest_empty": -1.83, "shares_of_those_on_the_adsorbate": [0.99, 0.02]}}, "HSE06": {"clean_slab_over_the_whole_zone": {"highest_filled": -9.29, "lowest_empty": -1.64}, "free_adsorbate": {"highest_filled": -7.92}, "with_the_adsorbate_on_the_mesh": {"highest_filled": -7.94, "lowest_empty": -1.57, "shares_of_those_on_the_adsorbate": [0.99, 0.03]}}}, "runs_below": "They are those on the slab with its adsorbate, and any that ran out of memory. The references' had like inputs, and are left out with their warnings. The first steps were stopped after six on purpose, which the DFT code can call a failure.", "run_times": ["relaxations with a learned potential, and not DFT (164 atoms): 20 s on one shared H100.", "search for poses with the learned potential PET-MAD-S 1.6.0 and D3 (164 atoms): 2,036 s on 16 vCPUs (AMD EPYC).", "r²SCAN+rVV10 first steps from several poses in the DFT code, 3 runs (164 atoms): 141 to 421 s each on 8 vCPUs (AMD EPYC).", "r²SCAN+rVV10 relaxation, 4 runs (164 atoms): 39 to 201 s each on 8 vCPUs (AMD EPYC).", "r²SCAN+rVV10 single point, 2 runs (164 atoms): 154 to 188 s each on 8 vCPUs (AMD EPYC).", "rev-vdW-DF2 and RPBE single points (164 atoms): 53 s on 8 vCPUs (AMD EPYC).", "HSE06 single point (164 atoms): 16 s on one H200.", "ωB97M-V single point (164 atoms): 20 s on one H200."]}